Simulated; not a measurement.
{"formula": "Zn3In2Se6", "space_group": "R3", "property": "point defect", "of": {"defect": "Se vacancy", "site": ["Se", "3a", 0, 0, 0.2957]}, "method": {"name": "r²SCAN+rVV10 supercell at one k-point, searched from several starting structures in PBEsol, corrected for its size, and set against HSE06's band edges", "program": "VASP 6.6.1, with our DFT code for the band edges and the permittivity, and pydefect 0.10.1 for the correction", "known_error": "Seven anion vacancies' levels were 0.6 eV from measured ones on average; formation energies were 0.5 eV off for Schottky and Frenkel pairs, nearly all in halides, and a like calculation of neutral oxygen vacancies was 0.8 eV off."}, "notes": ["Only the nearest neighbours are listed, so longer bonds may be left out.", "The remaining notes are on the crystal's structure and ground state.", "The gap in r²SCAN+rVV10 is typically 20 to 30% too narrow, by our tests."], "caution": "Some of these results are doubtful; see the notes after them.", "values": {"host_band_gap_eV": 1.88, "stable_charges": [2, 0], "further_charges_may_be_stable": true, "transition_levels": [{"charges": "+2/0", "above_valence_band_eV": 1.02, "below_conduction_band_eV": 0.86}], "formation_energy_with_fermi_level_at_valence_band_top_eV": {"+2": 0.32, "0": 2.36}, "formation_energy_with_fermi_level_in_mid_gap_eV": 2.21, "growth_for_these_energies": {"favours_the_defect": "most", "chemical_potentials_from_elements_at_0_K_eV": {"Se": -0.89}, "in_equilibrium_with": ["the phases into which the crystal would decompose, in its place", "solid ZnSe from the Materials Project", "solid ZnIn₂Se₄ from the Materials Project", "solid InSe from the Materials Project"]}, "opposite_growth": {"chemical_potentials_from_elements_at_0_K_eV": {"Se": 0.0}, "in_equilibrium_with": ["the phases into which the crystal would decompose, in its place", "elemental Se"], "adds_to_formation_energy_eV": 0.89}}, "structure": {"cell": {"a": 6.956, "c": 19.848}, "sites": [["Zn", "9b", 0.0016, 0.3139, 0], ["In", "3a", 0, 0, 0.1632], ["In", "3a", 0, 0, 0.4964], ["Se", "3a", 0, 0, 0.2957], ["Se", "3a", 0, 0, 0.6279], ["Se", "3a", 0, 0, 0.9503], ["Se", "9b", 0.0363, 0.3699, 0.456]], "relaxed_in": "r²SCAN+rVV10", "starting_structure": "a calculated one, made by putting other elements into a structure from the Materials Project or the Crystallography Open Database and relaxing it with the learned potential PET-OMat"}, "ground_state": {"method": "r²SCAN+rVV10", "program": "our DFT code", "energy_above_hull_meV_per_atom": 19, "magnetic_order": "none"}, "notes_on_the_results": {"notes": ["Charges from +2 to 0 were calculated, in a supercell of 55 atoms whose images lie 10.4 Å apart. There, at one mean-value k-point, away from Γ, VASP relaxed nine defect structures with PBEsol, and then, with r²SCAN+rVV10, the best at each charge that the defect held. A relaxation stops, often at its first step in the second functional, once it is predicted to gain under 4 meV more in the first or 8 meV in the second, and that gain is counted. One that runs out of steps may have up to 50 meV left. The size correction (after Kumagai and Oba) uses a static permittivity of 9.7 to 11.1 by axis. Of three sites it is on the one that is lowest at a charge of +2, by 0.08 and 0.55 eV in PBEsol. Its other charges were started only there, and on another site its levels may differ. Of the four sites that Se has, only three were calculated.", "Aligned by the mean electrostatic potential, HSE06's valence-band top lies 0.30 eV below r²SCAN+rVV10's, and its conduction-band bottom 0.20 eV above r²SCAN+rVV10's, whose gap is 1.38 eV with the supercell's settings. Unless it is said below, a deep level stays put while those edges move, so its depth changes by that edge's shift.", "The level (+2/0) takes more than one electron at once (negative U), and there the charge +1 lies 0.28 eV higher with its electron self-trapped (and its self-interaction taken out).", "At a charge of +2, one In atom nearby moves 1.1 Å away from the site, and then has 4 Se at 2.56 to 2.78 Å. At a charge of 0, its 3 nearest Zn (at first 2.50 Å away) move by up to 0.5 Å outwards and 0.3 Å inwards, and its nearest In (at first 2.63 Å away) moves about 0.75 Å inwards.", "These energies put the crystal 19 meV per atom above its competing phases of other formulas, which is within the functional's error, so it is taken as level with them, which narrows the chemical potentials' range or fixes them.", "The following capture's numbers are only for information, and aren't settled, since one of its two states is never stable. At a charge of +1 the defect can capture a hole from the valence-band top, which frees 1.30 eV. The atoms then move, by 15.2 amu^½ Å in mass-weighted distance, and give 1.39 eV to phonons, which is more than that, so it gives off no light. Of that relaxation, 0.19 eV is the correction for the cell's size, mostly for the ions' polarisation beyond it. The motion and its forces are only those within the cell. By the forces that set off that motion, the phonons' mean energy is 10 meV, and so the Huang–Rhys factor is 138. The two states' parabolas cross 0.00 eV up, which is the classical barrier to capture without light. Any error in HSE06's gap passes into these energies. This capture is at the level (+2/+1), 1.30 eV above the valence-band top and 0.59 eV below the conduction-band bottom. That isn't among the levels above, since the state at a charge of +1 misses being stable by 0.28 eV where it comes nearest. In that state the electron traps itself. 40% of its orbital is on one In, with 36% in all on three Se nearby. The In's 4 bonds to Se, of 2.56 to 2.78 Å, lengthen by between 0.09 and 1.68 Å. The In moves 1.45 Å relative to those neighbours.", "No run was made at a negative charge, since the search stops where PBEsol shows no level of the defect's own for more electrons, so such a state isn't ruled out.", "A separate search, for the crystal's doping limits, found this defect lower, with a formation energy at the valence-band top of 3.21 eV at a charge of −1 and 5.14 eV at −2, though perhaps on another site. So a stable charge or a level may be missing or wrong here.", "With the Fermi level at the valence-band top, the formation energy is 1.62 eV at a charge of +1. By these runs that charge is never stable."]}, "run_times": {"this_property": ["Our DFT code, r²SCAN single point, 2 runs (11 atoms): 11 s (50 k-points) and 24 s (162 k-points) on 4 vCPUs (AMD EPYC).", "Our DFT code, r²SCAN single point with band energies, 4 runs (11 atoms): from 11 s (50 k-points, bands at 3 k-points) to 28 s (81 k-points, bands at 4 k-points) on 4 vCPUs, summing to 77 s.", "Our DFT code, HSE06 single point (11 atoms, 4×4×4 k-mesh): 53 s on 16 vCPUs (AMD EPYC).", "Our DFT code, r²SCAN DFPT Γ-point phonons, permittivity and Born charges with their ground state (11 atoms, 98 k-points, further k-points of its own for the field's response): 72 s on 16 vCPUs (AMD EPYC).", "pydefect, finite-size charge corrections, 12 runs: 2 to 4 s each on 4 vCPUs (AMD EPYC), summing to 34 s.", "Its runs, timed or not, include those on the perfect crystal, and any on an element, but not those behind its hull of competing phases."]}}